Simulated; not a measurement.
{"material": "amorphous SiO₂/largely crystalline HfO₂ with an oxide layer of 50% Ge and 50% Lu, at 10.9×10¹⁴ cations/cm²", "family": "thinner and thicker dipole layers between amorphous silica and largely crystalline hafnia", "design": {"dopant": "Ge", "codopant": "Lu", "share": 50, "cations": 12}, "added_cations_1e14_per_cm2": {"Ge": 5.44, "Lu": 5.44}, "method": "Learned potentials made this structure. NEP89 quenched the two films, and PET-MAD relaxed them, and then, with every mass set to 25 u, melted the middle of the stack at 5000 K, held it at 3200 K for 4.5 ps, cooled it to 1400 K in 9 ps and then to 100 K, and relaxed it. r²SCAN at 500 eV (PAW, Γ point, dipole correction) then relaxed it for up to 12 steps, towards 0.12 eV/Å. Atoms tagged 0 stayed where the potentials put them, and those tagged 2 moved as one body. The undoped stacks' and crystalline oxides' values were calculated beforehand in the DFT code, with the same PAW files. A threshold shift is the vacuum step of a blank, which is the same stack with a layer of HfO₂, less this stack's. The blank's layer has as many cations as this one. What HSE06 adds to the blank is taken from a blank with eight. No cell was tested for whether bonds still join the silica to the hafnia.", "check_against_measurements": "At this dose the method failed its check. With La, Al and Y, mean shifts from the blank were 0.37 V off, where predicting no shift gives 0.29, though the three came out in the measured order. From the stack with no layer, which wasn't the check's zero, they were 0.20 V off. The measured values were interpolated or scaled from other doses, and the other elements and quantities are unchecked at this one. No measured shift was compared for Ge. No measured shift was compared for Lu.", "limits": "There is no silicon channel, gate metal or fixed charge, and the layer was put at the interface by hand. The potentials have no explicit long-range electrostatics. PET-MAD's energies favour large dipoles more than r²SCAN's do, so it probably exaggerates differences between layers. The slab's free faces can set its gap. The melt's height is fixed by an assumed volume for each oxide, which the added thickness mostly repeats.", "note": "This is one small glass. Its step scatters from glass to glass by 0.6 to 1.2 V, depending on the layer, so only the mean of many is a prediction. A state's shares are as the DFT code divides it among the atoms, and another division would give other shares.", "zero_of_the_shifts": "The blank only adds HfO₂ to HfO₂, which should shift nothing, yet its vacuum step lies 0.41 ± 0.05 V from that of the stack with no layer, for an unknown cause. So the zero of these shifts is unsure by about that much, and those from the blank were mostly more negative than the measured ones. This layer's mean shift is negative from the blank and positive from the stack with no layer, so the calculation doesn't show which way it moves a threshold.", "threshold_shift_of_all_cells_V": {"mean": -0.181, "standard_error": 0.082, "cells": 127, "mean_from_the_stack_with_no_layer": 0.219}, "r2SCAN": {"vacuum_step_hafnia_less_silica_eV": -1.306, "slab_gap_eV": 4.139, "highest_filled_state_shares": {"O": 0.9, "Si": 0.01, "Hf": 0.01, "Lu": 0.07, "Ge": 0.01}, "lowest_empty_state_shares": {"O": 0.4, "Si": 0.0, "Hf": 0.6, "Lu": 0.0, "Ge": 0.01}, "threshold_shift_V": -0.164, "largest_force_left_eV_per_angstrom": 0.103, "dopants": {"Ge": {"effective_coordination_number": 4.2, "oxygen_bond_angstrom": 1.771, "share_of_its_oxygens_on_Si": 0.24, "share_of_its_oxygens_on_Hf": 0.68}, "Lu": {"effective_coordination_number": 5.08, "oxygen_bond_angstrom": 2.18, "share_of_its_oxygens_on_Si": 0.37, "share_of_its_oxygens_on_Hf": 0.48}}, "Si_O_Si_bridges": 41, "oxygens_on_one_Si": 14, "O_O_bonds": 0}, "structure_from_the_learned_potentials": {"cell_angstrom": [10.5, 10.5, 30.0], "elements": "O O O O O Si Si O Si Si Si O Si Si O O O Si O Si Si O O Si Si Si O O O O O Si O O O O O O O O Si O O O Si O O O O O O O O Si O O O Si Si O Si Si Si O Si O Si O O O O O Hf O O O Hf O Hf O O O O O O O Hf O O O Hf Hf O O O O Hf O O O O O O Hf Hf O Hf O Hf O O Hf O O Hf Hf O O Hf O Hf O Hf O Hf O Hf O O Hf O Hf O O Hf O O O O O O O Hf Hf Lu O O Ge Lu Ge O Lu O Lu O O O O Lu O O O O O O Ge O O Ge O O O Ge O Lu O Ge", "tags": "101011000000111100101101001100010011001110100001010111001011010010110110211222221212112212212221212111111112222111222112211211122212121221211211111111111111111111111111111111111", "positions_angstrom": [[9.984, 7.722, 10.766], [6.463, 9.793, 5.093], [7.384, 4.542, 12.107], [7.145, 3.904, 5.474], [4.628, 3.257, 10.799], [9.231, 0.794, 8.78], [5.062, 9.721, 5.931], [4.737, 3.018, 6.017], [2.286, 0.317, 6.011], [1.471, 7.931, 7.28], [6.609, 5.971, 8.366], [3.157, 4.156, 7.747], [2.035, 5.519, 11.782], [7.363, 4.322, 10.51], [1.216, 8.229, 8.854], [0.514, 5.261, 12.255], [5.326, 6.929, 7.992], [5.747, 4.28, 6.209], [2.511, 6.92, 12.434], [3.699, 2.698, 7.207], [0.239, 8.87, 9.976], [6.847, 3.007, 9.812], [3.79, 0.089, 5.375], [3.195, 2.911, 11.506], [8.681, 3.822, 6.042], [6.807, 9.943, 8.36], [9.596, 9.89, 9.432], [4.623, 9.324, 11.838], [4.597, 8.189, 5.822], [6.177, 4.528, 7.76], [0.676, 4.201, 8.386], [5.388, 2.237, 9.806], [8.748, 3.639, 7.662], [8.982, 10.395, 5.154], [1.091, 9.843, 10.972], [6.8, 5.753, 9.954], [1.889, 9.407, 6.722], [8.011, 6.479, 7.646], [9.768, 2.114, 9.559], [7.607, 0.837, 8.644], [2.153, 4.218, 9.106], [4.516, 2.015, 8.426], [2.856, 4.245, 12.375], [9.978, 0.842, 7.37], [9.97, 1.032, 5.754], [5.452, 10.163, 7.47], [8.366, 7.775, 5.331], [2.23, 2.935, 10.132], [2.732, 6.909, 7.028], [9.488, 9.608, 13.102], [0.962, 0.732, 5.147], [7.095, 9.832, 12.303], [1.587, 7.593, 19.195], [2.178, 7.74, 13.82], [9.45, 2.54, 5.395], [2.49, 1.681, 6.884], [6.344, 5.678, 17.69], [7.912, 9.303, 5.672], [5.93, 9.855, 11.14], [6.53, 9.148, 9.753], [9.066, 6.73, 6.386], [7.156, 5.195, 13.651], [4.341, 6.862, 6.682], [4.889, 5.607, 5.777], [8.069, 10.31, 13.497], [9.337, 5.275, 5.704], [9.755, 3.6, 8.916], [3.266, 1.622, 12.418], [0.046, 7.358, 6.716], [2.255, 5.503, 10.122], [8.996, 4.489, 10.12], [7.828, 9.237, 7.306], [9.652, 9.404, 23.367], [4.272, 2.351, 21.263], [0.86, 5.337, 17.411], [0.265, 0.654, 23.087], [6.984, 7.653, 24.458], [5.833, 2.404, 24.897], [4.393, 2.402, 23.377], [3.024, 9.395, 24.84], [9.231, 9.295, 21.041], [0.58, 5.904, 24.903], [7.165, 3.915, 14.691], [5.833, 5.907, 24.897], [6.127, 2.805, 18.096], [9.413, 2.448, 21.281], [6.985, 4.154, 24.463], [3.023, 5.898, 24.851], [4.216, 9.453, 21.095], [0.266, 4.152, 23.09], [9.65, 2.404, 23.37], [2.954, 7.884, 20.745], [2.987, 0.652, 22.892], [5.513, 4.152, 23.081], [3.024, 2.394, 24.856], [4.534, 9.913, 17.195], [9.651, 5.904, 23.366], [4.467, 4.139, 19.571], [0.581, 2.401, 24.907], [4.407, 1.024, 19.204], [6.643, 10.39, 20.379], [1.334, 5.111, 20.135], [2.716, 1.044, 15.423], [5.377, 6.014, 19.415], [5.528, 9.515, 19.066], [6.922, 2.541, 20.618], [8.319, 0.772, 20.711], [5.514, 7.65, 23.072], [4.396, 5.9, 23.376], [2.99, 7.64, 22.891], [8.272, 2.408, 24.835], [8.277, 7.399, 20.747], [3.664, 5.558, 16.919], [3.922, 6.026, 21.175], [1.733, 7.649, 24.476], [1.731, 4.149, 24.483], [8.241, 4.154, 22.878], [1.638, 9.496, 20.984], [3.174, 0.954, 17.361], [8.24, 0.658, 22.878], [6.981, 0.654, 24.46], [9.41, 5.825, 21.306], [2.797, 0.671, 20.706], [8.272, 9.404, 24.828], [2.811, 3.99, 20.831], [1.767, 2.331, 20.717], [7.509, 4.023, 17.284], [2.988, 4.142, 22.899], [0.582, 9.402, 24.904], [4.398, 9.4, 23.369], [8.094, 2.204, 16.317], [1.733, 0.65, 24.478], [9.889, 3.379, 14.449], [0.269, 7.654, 23.082], [8.34, 4.086, 20.759], [5.833, 9.404, 24.89], [8.273, 5.908, 24.83], [0.65, 1.337, 13.042], [8.243, 7.652, 22.875], [9.614, 8.96, 17.317], [9.536, 7.011, 19.088], [5.511, 0.654, 23.075], [8.936, 0.293, 16.968], [1.109, 2.09, 14.795], [9.3, 6.12, 11.709], [9.309, 0.617, 18.951], [1.028, 7.049, 14.662], [8.356, 2.604, 14.628], [3.795, 10.362, 13.462], [2.384, 4.431, 16.905], [5.635, 0.855, 10.555], [10.332, 5.427, 15.097], [6.267, 8.045, 16.135], [8.042, 7.418, 17.305], [0.003, 1.076, 16.021], [1.69, 4.02, 15.338], [8.674, 4.078, 18.829], [1.964, 0.16, 18.681], [0.256, 9.384, 19.235], [6.97, 10.167, 17.552], [5.407, 0.201, 14.726], [5.789, 5.916, 13.905], [6.899, 5.724, 20.69], [7.88, 9.985, 15.11], [2.698, 2.906, 17.687], [0.534, 10.193, 12.577], [8.709, 5.594, 16.47], [8.546, 6.054, 13.718], [5.386, 2.531, 19.685], [4.357, 7.753, 19.202], [1.784, 9.324, 13.478], [6.939, 7.888, 19.251], [0.606, 6.146, 18.957], [8.091, 1.448, 13.381], [4.785, 6.688, 15.53], [3.567, 8.067, 14.581], [6.058, 9.812, 16.023]]}, "structure_after_r2SCAN": {"cell_angstrom": [10.5, 10.5, 30.0], "elements": "O O O O O Si Si O Si Si Si O Si Si O O O Si O Si Si O O Si Si Si O O O O O Si O O O O O O O O Si O O O Si O O O O O O O O Si O O O Si Si O Si Si Si O Si O Si O O O O O Hf O O O Hf O Hf O O O O O O O Hf O O O Hf Hf O O O O Hf O O O O O O Hf Hf O Hf O Hf O O Hf O O Hf Hf O O Hf O Hf O Hf O Hf O Hf O O Hf O Hf O O Hf O O O O O O O Hf Hf Lu O O Ge Lu Ge O Lu O Lu O O O O Lu O O O O O O Ge O O Ge O O O Ge O Lu O Ge", "tags": "101011000000111100101101001100010011001110100001010111001011010010110110211222221212112212212221212111111112222111222112211211122212121221211211111111111111111111111111111111111", "positions_angstrom": [[10.04, 7.724, 10.698], [6.463, 9.793, 5.093], [7.413, 4.502, 12.071], [7.145, 3.904, 5.474], [4.666, 3.198, 10.846], [9.244, 0.784, 8.785], [5.062, 9.721, 5.931], [4.737, 3.018, 6.017], [2.286, 0.317, 6.011], [1.471, 7.931, 7.28], [6.609, 5.971, 8.366], [3.157, 4.156, 7.747], [2.123, 5.709, 11.694], [7.384, 4.308, 10.484], [1.257, 8.2, 8.836], [0.629, 5.431, 12.258], [5.326, 6.929, 7.992], [5.747, 4.28, 6.209], [2.617, 7.132, 12.262], [3.699, 2.698, 7.207], [0.296, 8.874, 9.929], [6.848, 3.01, 9.777], [3.79, 0.089, 5.375], [3.21, 3.053, 11.542], [8.681, 3.822, 6.042], [6.807, 9.943, 8.36], [9.631, 9.89, 9.436], [4.648, 9.381, 11.816], [4.597, 8.189, 5.822], [6.177, 4.528, 7.76], [0.676, 4.201, 8.386], [5.401, 2.225, 9.794], [8.748, 3.639, 7.662], [8.982, 10.395, 5.154], [1.242, 9.807, 10.85], [6.824, 5.747, 9.946], [1.889, 9.407, 6.722], [8.011, 6.479, 7.646], [9.791, 2.105, 9.552], [7.623, 0.826, 8.65], [2.155, 4.268, 9.091], [4.516, 2.015, 8.426], [2.99, 4.475, 12.29], [9.978, 0.842, 7.37], [9.97, 1.032, 5.754], [5.452, 10.163, 7.47], [8.366, 7.775, 5.331], [2.247, 3.034, 10.174], [2.732, 6.909, 7.028], [9.604, 9.603, 12.857], [0.962, 0.732, 5.147], [7.176, 9.818, 12.196], [1.859, 7.592, 18.891], [2.359, 7.901, 13.696], [9.45, 2.54, 5.395], [2.49, 1.681, 6.884], [6.564, 5.746, 17.322], [7.912, 9.303, 5.672], [5.964, 9.843, 11.1], [6.526, 9.112, 9.72], [9.066, 6.73, 6.386], [7.264, 5.211, 13.583], [4.341, 6.862, 6.682], [4.889, 5.607, 5.777], [8.226, 10.354, 13.289], [9.337, 5.275, 5.704], [9.766, 3.581, 8.9], [3.138, 1.882, 12.633], [0.046, 7.358, 6.716], [2.254, 5.602, 10.034], [9.017, 4.471, 10.089], [7.828, 9.237, 7.306], [9.977, 9.429, 23.03], [4.588, 2.383, 20.945], [1.076, 5.324, 17.111], [0.59, 0.68, 22.751], [7.309, 7.679, 24.122], [6.157, 2.429, 24.561], [4.718, 2.427, 23.041], [3.349, 9.421, 24.503], [9.57, 9.318, 20.717], [0.905, 5.93, 24.567], [7.405, 3.917, 14.588], [6.158, 5.933, 24.561], [6.383, 2.858, 17.753], [9.726, 2.483, 20.952], [7.31, 4.18, 24.127], [3.348, 5.924, 24.515], [4.536, 9.467, 20.758], [0.591, 4.178, 22.754], [9.975, 2.43, 23.033], [3.253, 7.897, 20.407], [3.312, 0.678, 22.556], [5.838, 4.177, 22.745], [3.349, 2.42, 24.52], [4.811, 9.936, 16.948], [9.976, 5.93, 23.03], [4.802, 4.176, 19.282], [0.906, 2.427, 24.57], [4.727, 1.061, 18.917], [6.976, 10.383, 20.12], [1.637, 5.108, 19.801], [2.916, 1.071, 15.224], [5.67, 6.045, 19.089], [5.833, 9.539, 18.813], [7.246, 2.556, 20.273], [8.641, 0.804, 20.38], [5.839, 7.676, 22.735], [4.72, 5.926, 23.04], [3.315, 7.665, 22.555], [8.596, 2.433, 24.499], [8.579, 7.423, 20.417], [3.85, 5.608, 16.788], [4.228, 6.057, 20.847], [2.058, 7.675, 24.14], [2.056, 4.174, 24.146], [8.565, 4.179, 22.542], [1.964, 9.506, 20.681], [3.468, 1.009, 17.114], [8.565, 0.684, 22.542], [7.306, 0.68, 24.124], [9.728, 5.858, 20.97], [3.107, 0.694, 20.402], [8.597, 9.43, 24.491], [3.12, 4.005, 20.498], [2.082, 2.346, 20.446], [7.752, 4.082, 16.939], [3.313, 4.167, 22.562], [0.907, 9.427, 24.568], [4.722, 9.426, 23.033], [8.422, 2.234, 16.084], [2.058, 0.675, 24.142], [10.128, 3.434, 14.136], [0.593, 7.68, 22.746], [8.655, 4.113, 20.412], [6.158, 9.429, 24.554], [8.597, 5.933, 24.494], [0.598, 1.422, 12.702], [8.568, 7.677, 22.539], [9.913, 9.0, 17.02], [9.812, 7.032, 18.768], [5.836, 0.679, 22.739], [9.27, 0.345, 16.666], [1.403, 2.142, 14.369], [9.347, 6.119, 11.598], [9.657, 0.655, 18.642], [1.295, 7.131, 14.574], [8.633, 2.613, 14.384], [3.954, 10.47, 13.488], [2.613, 4.436, 16.661], [5.669, 0.841, 10.517], [10.602, 5.463, 14.827], [6.553, 8.154, 15.894], [8.34, 7.474, 16.997], [0.248, 1.094, 15.563], [1.953, 4.028, 15.078], [8.93, 4.113, 18.489], [2.262, 0.194, 18.403], [0.554, 9.402, 18.935], [7.271, 10.288, 17.333], [5.674, 0.37, 14.569], [5.885, 5.891, 13.883], [7.214, 5.744, 20.345], [8.117, 10.053, 14.906], [2.975, 2.949, 17.488], [0.648, 10.249, 12.412], [8.98, 5.645, 16.191], [8.616, 6.117, 13.579], [5.701, 2.571, 19.361], [4.641, 7.778, 18.864], [1.89, 9.474, 13.406], [7.226, 7.917, 18.942], [0.869, 6.149, 18.649], [8.227, 1.49, 13.141], [4.975, 6.828, 15.476], [3.768, 8.236, 14.428], [6.353, 9.925, 15.825]]}, "run_times": ["melt and quench of 2 cells with the learned potential PET-MAD, 64 runs (177 atoms): 4,263 to 6,006 s each on 4 vCPUs (AMD EPYC).", "r²SCAN relaxation, 127 runs (177 atoms): 154 to 1,325 s each on 16 vCPUs (AMD EPYC, Intel Xeon).", "HSE06 single point, 4 runs (177 atoms): 616 to 988 s each on 16 vCPUs (AMD EPYC, Intel Xeon).", "r²SCAN relaxation (177 atoms): 655 s on 16 vCPUs (Intel Xeon)."]}